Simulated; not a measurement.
{"formula": "Mn2GaC", "space_group": "R-3m", "property": "magnetic ground state among collinear orders", "method": {"name": "r²SCAN", "program": "dft", "known_error": "On metals of V to Ni other than oxides and halides in our tests, it told rightly whether a magnet has a net moment or is an antiferromagnet in 82 of 96, made strong magnets' net moments 14% too large on average, and gave moments to 13 of 22 that have no magnetic order. Its competing phases and elements may have used any of our builds. Put on one zero, their energies agreed within 0.13 meV per atom in nine of ten, but about one magnetic run in fifty ended in another state."}, "notes": ["The moments are spins alone, and a site's is that within a sphere whose radius is about 0.4 of its atom's shortest bond.", "Plain r²SCAN's moments in the antiferromagnetic metals that we tested were about right where the measured ones are large, but 1 to 2 μB too high where those are about 2 μB or less. Plain r²SCAN also gives moments, small or large, to many metals that have no magnetic order."], "caution": "Some of these results are doubtful; see the notes after them.", "values": {"magnetic_order": "antiferromagnetic", "kind_of_order_is_decided_in_this_method": true, "net_moment_μB_per_formula_unit": 0.0, "site_moments_μB": {"Mn": [2.35, -2.35], "C": [0.27, -0.27]}, "list_of_orders": [{"order": "the ground state's order (spins opposed in none of the Mn–Mn pairs at 2.74 Å, none at 3.97 Å and all at 4.51 Å)", "energy_meV_per_magnetic_atom": -45}, {"order": "parallel spins", "energy_meV_per_magnetic_atom": 0}, {"order": "spins opposed in 2/3 of the Mn–Mn pairs at 2.74 Å, none at 3.97 Å and 2/3 at 4.51 Å", "energy_meV_per_magnetic_atom": 50}, {"order": "spins opposed in 2/3 of the Mn–Mn pairs at 2.74 Å, 1/3 at 3.97 Å and 2/3 at 4.51 Å", "energy_meV_per_magnetic_atom": 52}, {"order": "spins opposed in all of the Mn–Mn pairs at 2.74 Å, all at 3.97 Å and all at 4.51 Å", "energy_meV_per_magnetic_atom": 105}]}, "structure": {"cell": {"a": 2.871, "c": 19.019}, "sites": [["Mn", "6c", 0, 0, 0.2232], ["Ga", "3a", 0, 0, 0], ["C", "3b", 0, 0, 0.5]], "relaxed_in": "r²SCAN", "starting_structure": "a calculated one from the Alexandria database"}, "ground_state": {"method": "r²SCAN", "program": "dft", "energy_above_hull_meV_per_atom": 28}, "notes_on_the_results": {"notes": ["By their coarse meshes of k-points, the list's energies can be several meV off.", "The crystal lies 28 meV per atom above another structure of this formula, one built by analogy with a form of Cr₂GaC, in space group P6_3/mmc.", "Spins are parallel out to 3.95 Å, and opposed in all of the Mn–Mn pairs at 4.50 Å and in none at 4.88 Å. The spins form (001) layers 2.1 to 4.2 Å apart, two up and two down.", "This is the lowest state found from 15 collinear starts. The list's distances and energies, per Mn, are from rougher runs with fewer k-points, on the structure relaxed from parallel spins. With the two compared states relaxed and with the full k-points, this state lies 47 meV per Mn below parallel spins. The list leaves out further states, from +62 up."]}}